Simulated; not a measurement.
{"formula": "NpGa2", "space_group": "P6/mmm", "property": "Mössbauer parameters", "of": {"nucleus": "237Np"}, "method": {"name": "r²SCAN", "program": "dft", "known_error": "In our tests its isomer shifts missed 6 measured ones by 6 mm/s on average, of a range of 92."}, "notes": ["The parameters are for atoms at rest. They are calculated with harder PAW data than usual. Velocities are for the γ ray of 59.54 keV. The coupling is eQVzz, for the ground level's tabulated quadrupole moment Q of +3886 mb (Stone, IAEA, INDC(NDS)-0833, 2021).", "The isomer shift is against NpAl₂, from the density at the nucleus by a straight line that is fitted to the measured shifts of 6 sites. So few sites, of which only one is in a metal, make the known error itself unsure. The one of Np(VI) was missed by 16 mm/s when it was left out of the fit. We haven't compared this nucleus's calculated couplings with measured ones.", "Spin–orbit coupling is left out, which can move the gradients at and beside Np. In our tests it moved some heavy elements' by next to nothing, and Bi's in Bi₂Se₃ by over half.", "The gradients are those of the magnetic state, whose order, uneven filling of the orbitals or slight distortion can give a site a gradient or an asymmetry that the structure's symmetry forbids.", "The remaining notes are on the crystal's structure and ground state.", "A partly filled 5f shell has several states in r²SCAN, and a calculation can end in one that is up to 0.1 eV per atom above the lowest, with another gap and another ranking of the magnetic orders. In our tests, r²SCAN's volumes for metals with moments on uranium, plutonium or americium ran from 6% too small to 15% too large.", "The ground state's moments on neptunium are the spins alone, without the orbital moments that spin–orbit coupling brings. The real moments on neptunium, and their order, may be quite different, and in many such metals they vanish.", "DFT can miss strong correlation in the 5f bands of neptunium, so the real states at the Fermi level may be quite different.", "r²SCAN can give a metal moments that are too large, or that the real one lacks, and can choose the wrong order."], "caution": "The crystal's structure or ground state is in some doubt; see the notes after the results.", "structure": {"cell": {"a": 4.249, "c": 4.171}, "sites": [["Np", "1a", 0, 0, 0], ["Ga", "2d", "1/3", "2/3", 0.5]], "relaxed_in": "r²SCAN", "starting_structure": "a measured one from the Crystallography Open Database"}, "values": {"sites": {"Np": {"isomer_shift_mm_per_s": 18, "quadrupole_coupling_mm_per_s": null}}}, "ground_state": {"method": "r²SCAN", "program": "dft", "energy_above_hull_meV_per_atom": 0, "magnetic_order": "antiferromagnetic", "kind_of_order_is_decided_in_this_method": false}, "notes_on_the_results": {"notes": ["At Np the calculation gives a quadrupole coupling eQVzz of −9.96 mm/s, from Vzz = −5.09 at right angles to c and η = 0.95, with Vzz in 10²¹ V/m².", "No quadrupole coupling is given as a value, since the f shell may be partly filled, and this calculation can't be relied on for which of its orbitals are filled.", "No hyperfine field is given, since at Np it usually comes mostly from the 5f electrons' orbital moment, which needs spin–orbit coupling.", "The remaining notes are on the crystal's structure and ground state.", "Relaxing the crystal in its magnetic order failed or led to another order, so its structure is not its own minimum.", "Its orders lie further apart than couplings of spins could put them, mostly by their fillings of the 5f orbitals, so the order is in doubt."]}, "run_times": {"this_property": ["r²SCAN single point with electric field gradients, 2 runs (6 atoms, spin-polarised, 800 eV cutoff): 64 s (1,728 k-points) and 1.9 min (3,600 k-points) on 16 vCPUs (AMD EPYC)."]}}